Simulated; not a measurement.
{"formula": "CeYAsO2", "space_group": "I4mm", "property": "core-level shift in X-ray photoemission", "of": {"line": "Y 3d", "reference": "yttrium, in space group 194"}, "method": {"name": "r²SCAN without spin–orbit coupling, with a core electron taken out of one atom in a supercell of 45 atoms, and the valence electrons relaxed (ΔSCF). Our own script subtracts the reference crystal's result", "program": "VASP 6.6.1", "known_error": "In our tests on 16 lines of oxides with a gap, 11 shifts were 0.4 to 1.5 eV above the measured ones, by 1.1 on average, and the others, which were Ti's and those of the narrow-gap Bi₂O₂Se, were up to 0.8 below them."}, "notes": ["Counted from the valence band's top, as the known error's measurements of such crystals are too, a shift tells as much of that top as of the atom's charge. Counted from the Fermi level, as most spectra are, the line would lie higher by up to that top's real distance from the conduction band. The top is r²SCAN's, whose error differs between kinds of state, so a small shift between two crystals with unlike tops may be the functional's.", "The f states of Ce are treated as ordinary bands, without spin–orbit coupling or a correction for their correlation. If they lie at the valence band's top, the energy, which is counted from there, is less sure than usual.", "A positive shift is a higher binding energy than the reference's. The initial-state part is from the level's depth in the ground state, and the screening part is positive where the hole is screened less well than in the reference. Satellites, vibrations and surfaces are left out.", "The level's depth is from the crystal's own cell, and the screening part from two runs of the supercell with the same settings, with the hole and without. There the hole's atom is a species of its own, and the others may have softer PAW files.", "The reference was calculated at its measured structure."], "caution": "Some of these results are doubtful; see the notes after them.", "values": {"binding_energy_from_the_valence_band_top_eV": 156.72, "binding_energy_shift_eV": 0.92, "initial_state_part_eV": -0.29, "screening_part_eV": 1.22, "counted_from": "the valence band's top", "reference_counted_from": "the Fermi level"}, "structure": {"cell": {"a": 3.824, "c": 12.193}, "sites": [["Ce", "2a", 0, 0, 0], ["Y", "2a", 0, 0, 0.3023], ["As", "2a", 0, 0, 0.6466], ["O", "4b", 0, 0.5, 0.3991]], "relaxed_in": "r²SCAN", "starting_structure": "a calculated one from the Alexandria database"}, "ground_state": {"method": "r²SCAN", "program": "our DFT code", "energy_above_hull_meV_per_atom": 55, "magnetic_order": "none"}, "notes_on_the_results": {"notes": ["The permittivity couldn't be calculated, so the supercell is left charged, with no correction for that. The energies may be too low by 0.1 to 0.3 eV.", "The remaining notes are on the crystal's structure and ground state.", "In r²SCAN, a gap as narrow as this crystal's is often half the real one, or less."]}, "run_times": {"this_property": ["Our DFT code, r²SCAN DFPT permittivity and Born charges with their ground state (5 atoms, 400 k-points, 800-point k-mesh for the field's response in a reduced basis, 5,200-point k-mesh for the sum of the electric susceptibility): 1.7 min on 16 vCPUs (AMD EPYC).", "Its runs, timed or not, include those on its reference."]}}